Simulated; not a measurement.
{"formula": "Ag2Al2Te3Se", "space_group": "C2", "property": "point defect", "of": {"defect": "Si on Al's site"}, "method": {"name": "HSE06 supercell at one k-point, with the atoms held where r²SCAN+rVV10 left them after a search in PBEsol, and corrected for its size", "program": "VASP 6.6.1, with our DFT code for the band gap and the permittivities, and pydefect 0.10.1 for the correction", "known_error": "Twenty donors' levels were 0.13 eV from measured ones on average, but the eight deeper than 0.1 eV were 0.3 off and the worst 1.2."}, "notes": ["Charges from +1 to −3 were calculated, in a supercell of 48 atoms whose images lie 11.6 Å apart. There, at one mean-value k-point, away from Γ, VASP relaxed 21 defect structures with PBEsol, and then, with r²SCAN+rVV10, the best at each charge that the defect held. A relaxation stops, often at its first step in the second functional, once it is predicted to gain under 4 meV more in the first or 8 meV in the second, and that gain is counted. One that runs out of steps may have up to 50 meV left. The size correction (after Kumagai and Oba) uses a static permittivity of 9.1 to 9.4 by axis.", "Only the nearest neighbours are listed, so longer bonds may be left out.", "The remaining notes are on the crystal's structure and ground state.", "r²SCAN+rVV10 puts Cu's and Ag's filled d levels too high, so such a compound's gap is typically 0.6 to 1.1 eV too narrow, and can close.", "With spin–orbit coupling a gap in r²SCAN+rVV10 is usually too narrow, so it needn't be nearer the real one than the gap without."], "caution": "Some of these results are doubtful; see the notes after them.", "structure": {"cell": {"a": 13.175, "b": 6.289, "c": 6.218, "beta": 117.11}, "sites": [["Ag", "4c", 0.1188, 0, 0.8582], ["Al", "4c", 0.1205, 0.4774, 0.3822], ["Te", "2a", 0, 0.7102, 0], ["Te", "4c", 0.25, 0.7346, 0.7307], ["Se", "2b", 0, 0.27, 0.5]], "relaxed_in": "r²SCAN+rVV10", "starting_structure": "a calculated one from the Open Quantum Materials Database"}, "values": {"host_band_gap_eV": 2.07, "stable_charges": [1, -1], "further_charges_may_be_stable": true, "transition_levels": [{"charges": "+1/-1", "above_valence_band_eV": 1.58, "below_conduction_band_eV": 0.49}]}, "ground_state": {"method": "r²SCAN+rVV10", "program": "our DFT code", "energy_above_hull_meV_per_atom": 15, "magnetic_order": "none"}, "notes_on_the_results": {"notes": ["VASP then ran HSE06 on three of the defect's structures and on the perfect cell, with the atoms held. Those are the states that were stable in r²SCAN or might become so, and the hybrid hasn't tested any other charge. The valence-band top is the perfect cell's highest level, moved by r²SCAN's step from its k-point to the true top, and the gap of 2.1 eV is HSE06's by our DFT code. These values leave out spin–orbit coupling, which narrows the ground state's gap by 0.13 eV.", "As the Fermi level rises through the gap, the defect's charge goes from +1 to −1. (+1/−1) lies 1.58 eV above the valence-band top and 0.49 eV below the conduction-band bottom. It takes more than one electron at once, but there the charge 0 lies 0.02 eV higher, so near that a negative U isn't shown.", "Counting from the valence-band top, the study from r²SCAN+rVV10's energies, in the same gap, has (+1/−1) at 1.50 eV.", "At a charge of +1, it has 1 Se at 2.33 Å and 3 Te at 2.55 Å, where Al had 1 Se at 2.41 Å and 3 Te at 2.62 Å. At a charge of −1, it has 1 Se at 2.50 Å, 2 Te at 2.69 Å and 2 Ag at 2.75 to 3.04 Å, where Al had 1 Se at 2.41 Å and 3 Te at 2.62 Å (of which 1 Te is now 4.05 Å away), and lies 1.7 Å off the site.", "At a charge of −3 at least one starting structure didn't settle, or rearranged the whole cell, and is left out."]}, "run_times": {"this_property": ["Our DFT code, r²SCAN single point, 2 runs (8 atoms): 12 s (48 k-points) and 15 s (180 k-points) on 4 vCPUs (AMD EPYC).", "Our DFT code, r²SCAN single point with band energies, 3 runs (8 atoms): from 7 s (48 k-points, bands at 5 k-points) to 23 s (75 k-points, bands at 4 k-points) on 4 vCPUs, summing to 46 s.", "Our DFT code, HSE06 single point with band energies (8 atoms, 50 k-points, bands at 3 k-points): 1.7 min on 16 vCPUs (AMD EPYC).", "Our DFT code, r²SCAN DFPT Γ-point phonons, permittivity and Born charges with their ground state (8 atoms, 72 k-points, 6×6×6 k-mesh for the density and further k-points of its own for the field's response): 6 s on one H100 GPU.", "pydefect, finite-size charge corrections, 32 runs: 2 to 3 s each on 4 vCPUs, summing to 77 s.", "Its runs, timed or not, include those on the perfect crystal, and the semilocal search for the defect's structures."]}}